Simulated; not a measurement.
{"material": "amorphous Al₁₁Te₈₉ oxide", "family": "optical oxide films and glasses", "design": {"base": "Te", "second": "Al", "second_percent": 11, "third": null, "third_percent": 0, "fourth": null, "fourth_percent": 0}, "nominal_atomic_percent": {"Al": 3.74, "O": 66.04, "Te": 30.22}, "method": "One cell of this glass, which learned potentials quenched from the melt and DFT then relaxed. One cell's values scatter about the glass's. Springs kept the hot anions from pairing. So fast a quench leaves more disorder than a real glass has, and the composition may really crystallise or unmix. VASP then calculated the cells in r²SCAN+rVV10 at one k-point, without spin. A cell counts as relaxed if no force is over 0.15 eV/Å. A learned potential proposes how the ions follow a strain or a field, and directions in which it slides are pinned. That can leave one cell's modulus a fifth too high. The moduli are Voigt's averages, an upper bound. Neighbours are counted within 1.32 times the cation's usual distance to its three nearest anions, and their means are over the cations. The mean bond length averages each kind of bond's median. The formation energy is from the elements' crystals and molecules, whose runs had their own cutoff and k-meshes, with no correction. The electrons' responses are plain r²SCAN's. The spectrum is of independent electrons on a finer mesh, with the empty bands raised by HSE06's shift. Tauc's line is fitted where α is 30,000 to 200,000 per cm, and no gap is given where it ends well below the cells' lowest transitions. The index is at 633 nm, from ε∞ in a finite field, with that spectrum's dispersion.", "check_against_measurements": {"summary": "Against measurements on dense films and bulk glasses of oxides and oxynitrides, this method's mean error, and its root-mean-square error in a change, were: density 1% low and 5% (45 cases); Young's modulus 18% low and 21% (29 cases); index 1% high and 3% (34 cases); dielectric constant κ 3% low and 37% (76 cases); Tauc gap 13% low and 23% (31 cases, and 1 with no value). Over amorphous materials of all sorts, they were 1% high and 2% for 50 bond lengths, and 1% high and 13% for 53 coordination numbers. No formation energy or thermal conductivity was compared.", "properties": {"density": {"bar": "met", "least_change_taken_as_resolved": "12%"}, "Young's modulus": {"bar": "missed, with an error in a change of 21% (23% among films), against a bar of 11% and 64% for predicting no change", "least_change_taken_as_resolved": "26%"}, "refractive index": {"bar": "missed, with an error in a change of 4.1% among films, against a bar of 3.5% and 19% for predicting no change", "least_change_taken_as_resolved": "7%"}, "dielectric constant κ": {"bar": "missed, with an error in a change of 37% (45% among films), against a bar of 15% and 90% for predicting no change", "least_change_taken_as_resolved": "57%"}, "Tauc gap": {"bar": "missed, with an error in a change of 23%, against a bar of 9% and 39% for predicting no change", "least_change_taken_as_resolved": "26%"}, "mean bond length": {"bar": "missed, with an error in a change of 2.7% among films, against a bar of 2% and 22% for predicting no change", "least_change_taken_as_resolved": "4%"}, "mean coordination number": {"bar": "missed, with an error in a change of 13% (15% among films), against a bar of 10% and 69% for predicting no change", "least_change_taken_as_resolved": "17%"}}}, "atoms_in_the_cell": {"Al": 4, "O": 68, "Te": 31}, "density_g_per_cm3": 5.334, "youngs_modulus_gpa": 44.985, "mean_coordination": 3.943, "mean_bond_length_angstrom": 1.94, "formation_energy_ev_per_atom": -1.302, "bulk_modulus_gpa": 32.946, "shear_modulus_gpa": 17.677, "failures": [], "structure_from_the_learned_potential": {"cubic_cell_side_angstrom": 11.537, "positions_angstrom": {"Al": [[3.527, 6.379, 0.138], [4.971, 8.941, 5.256], [6.539, 3.377, 4.055], [10.762, 0.333, 6.884]], "O": [[7.057, 3.234, 8.49], [9.637, 1.151, 5.832], [0.857, 8.808, 4.808], [0.159, 4.782, 9.535], [1.835, 4.442, 5.193], [8.758, 1.303, 0.695], [2.042, 2.3, 9.248], [10.834, 10.214, 6.395], [3.576, 8.645, 7.933], [6.824, 8.289, 0.75], [6.9, 2.752, 2.335], [7.564, 5.678, 7.823], [6.881, 11.178, 8.536], [3.461, 1.747, 6.828], [9.034, 0.531, 3.242], [4.918, 2.573, 4.18], [9.026, 9.948, 1.582], [1.811, 5.497, 2.213], [11.09, 4.237, 3.072], [2.304, 10.908, 6.297], [2.262, 6.867, 6.023], [3.828, 6.74, 3.613], [11.185, 2.071, 10.766], [1.764, 0.281, 1.662], [9.737, 8.59, 10.101], [7.509, 5.317, 1.132], [8.227, 8.162, 7.196], [8.471, 7.172, 3.052], [5.571, 9.161, 9.9], [0.7, 7.69, 9.697], [4.087, 5.734, 7.668], [5.657, 10.014, 6.477], [3.578, 0.844, 11.23], [10.681, 6.043, 0.961], [3.273, 9.071, 5.062], [6.487, 4.072, 5.813], [8.849, 5.076, 9.979], [2.069, 5.522, 11.118], [8.865, 5.661, 5.47], [6.002, 11.394, 11.076], [6.008, 4.986, 3.467], [10.232, 0.12, 8.532], [3.899, 6.962, 10.052], [6.474, 0.198, 4.562], [5.606, 9.156, 3.65], [3.703, 2.694, 1.573], [11.06, 8.184, 2.707], [4.836, 0.044, 2.118], [5.024, 1.666, 9.186], [8.345, 3.069, 4.484], [7.529, 7.436, 9.771], [2.112, 2.068, 3.72], [2.996, 7.709, 1.152], [2.197, 9.607, 2.536], [10.833, 3.492, 5.586], [10.056, 11.116, 10.913], [0.422, 0.039, 4.067], [6.258, 1.473, 6.612], [0.457, 9.41, 0.308], [5.179, 7.312, 5.927], [0.701, 1.278, 7.069], [10.131, 2.851, 8.336], [7.31, 3.119, 11.121], [1.358, 11.489, 10.65], [10.012, 7.897, 5.26], [11.319, 5.424, 7.057], [8.071, 9.634, 4.586], [4.829, 5.527, 0.902]], "Te": [[0.333, 4.658, 1.399], [1.723, 1.79, 11.034], [9.639, 7.715, 1.63], [1.998, 8.876, 6.452], [0.227, 3.676, 7.892], [4.878, 7.383, 8.451], [11.243, 9.702, 10.02], [2.22, 7.51, 2.9], [3.87, 5.9, 5.645], [9.661, 1.37, 9.864], [7.34, 9.163, 10.765], [7.093, 11.237, 6.44], [8.144, 7.556, 5.184], [8.966, 6.98, 8.568], [8.231, 3.439, 1.226], [2.318, 0.595, 7.781], [2.246, 10.206, 0.649], [5.092, 1.349, 0.821], [1.599, 6.116, 9.351], [3.447, 3.384, 3.329], [6.878, 10.481, 3.197], [5.183, 11.135, 9.387], [7.059, 4.627, 9.824], [6.119, 6.279, 2.109], [2.226, 0.079, 3.628], [5.163, 2.662, 7.594], [0.122, 5.178, 5.046], [8.228, 4.194, 6.535], [9.992, 2.074, 4.236], [10.696, 9.614, 4.566], [9.957, 0.046, 1.532]]}}, "structure_relaxed_by_dft": {"cubic_cell_side_angstrom": 11.705, "positions_angstrom": {"Al": [[3.61, 6.479, 0.095], [5.045, 9.106, 5.335], [6.636, 3.439, 4.064], [10.946, 0.326, 6.957]], "O": [[7.125, 3.316, 8.617], [9.796, 1.144, 5.918], [0.892, 8.957, 4.883], [0.203, 4.856, 9.677], [1.783, 4.494, 5.353], [8.851, 1.366, 0.757], [2.028, 2.282, 9.39], [11.015, 10.367, 6.465], [3.611, 8.77, 8.064], [7.114, 8.264, 0.634], [7.033, 2.793, 2.351], [7.647, 5.774, 7.827], [6.895, 11.339, 8.671], [3.508, 1.743, 6.981], [9.143, 0.544, 3.312], [5.043, 2.597, 4.19], [9.115, 10.18, 1.59], [1.855, 5.58, 2.253], [11.365, 4.223, 3.14], [2.312, 11.077, 6.391], [2.315, 7.027, 6.049], [3.863, 6.918, 3.648], [11.354, 2.075, 10.886], [1.806, 0.276, 1.72], [9.866, 8.711, 10.453], [7.601, 5.306, 1.112], [8.33, 8.23, 7.172], [8.677, 7.236, 3.079], [5.695, 9.334, 10.106], [0.657, 7.748, 10.052], [4.121, 5.912, 7.731], [5.732, 10.171, 6.575], [3.593, 0.905, 11.398], [10.842, 6.131, 1.14], [3.341, 9.256, 5.165], [6.586, 4.147, 5.823], [8.91, 5.232, 10.001], [2.153, 5.61, 11.249], [8.991, 5.733, 5.508], [6.049, 11.635, 11.265], [6.087, 5.042, 3.44], [10.424, 0.167, 8.622], [4.001, 7.061, 10.178], [6.621, 0.17, 4.698], [5.74, 9.342, 3.757], [3.736, 2.768, 1.643], [11.219, 8.36, 2.783], [4.84, 0.105, 2.118], [5.062, 1.672, 9.315], [8.447, 3.077, 4.554], [7.613, 7.638, 9.727], [2.236, 2.003, 3.838], [3.052, 7.777, 1.142], [2.237, 9.722, 2.529], [10.917, 3.521, 5.648], [10.19, 11.327, 11.061], [0.466, 11.697, 4.093], [6.31, 1.46, 6.743], [0.426, 9.626, 0.385], [5.23, 7.458, 5.964], [0.72, 1.278, 7.152], [10.285, 2.932, 8.509], [7.547, 3.16, 11.24], [1.348, 11.672, 10.874], [10.169, 8.027, 5.32], [11.407, 5.424, 7.175], [8.242, 9.746, 4.603], [4.918, 5.626, 0.869]], "Te": [[0.36, 4.743, 1.482], [1.732, 1.81, 11.177], [9.845, 7.82, 1.689], [2.041, 9.031, 6.5], [0.206, 3.751, 8.052], [4.907, 7.521, 8.566], [11.325, 9.849, 10.3], [2.272, 7.6, 2.868], [3.917, 6.076, 5.717], [9.861, 1.385, 9.957], [7.531, 9.256, 10.873], [7.141, 11.406, 6.608], [8.312, 7.658, 5.176], [8.988, 7.033, 8.558], [8.379, 3.412, 1.242], [2.319, 0.586, 7.873], [2.231, 10.395, 0.679], [5.097, 1.386, 0.827], [1.579, 6.251, 9.547], [3.51, 3.354, 3.421], [7.039, 10.639, 3.33], [5.247, 11.252, 9.616], [7.16, 4.634, 9.998], [6.246, 6.296, 2.059], [2.266, 0.02, 3.669], [5.206, 2.631, 7.735], [0.085, 5.183, 5.147], [8.302, 4.287, 6.56], [10.099, 2.093, 4.337], [10.89, 9.742, 4.65], [10.033, 0.095, 1.595]]}}, "run_times": ["melt and quench on the learned potential PET-MAD-S 1.6 (with VASP's single points, to correct its pressure), 6 runs (98 to 103 atoms): 7,873 to 8,431 s each on 4 vCPUs (AMD EPYC).", "r²SCAN+rVV10 relaxation in VASP, 6 runs (98 to 103 atoms): 347 to 2,510 s each on 16 vCPUs (AMD EPYC).", "r²SCAN response to a field in VASP, 4 runs (100 to 103 atoms): 617 to 2,359 s each on 16 vCPUs (AMD EPYC, Intel Xeon).", "r²SCAN+rVV10 force constants in VASP, 4 runs (100 to 103 atoms): 470 to 685 s each on 16 vCPUs (AMD EPYC, Intel Xeon).", "r²SCAN+rVV10 elastic constants in VASP, 6 runs (98 to 103 atoms): 628 to 1,438 s each on 16 vCPUs (AMD EPYC, Intel Xeon).", "HSE06 levels in VASP, 4 runs (100 to 103 atoms): 133 to 230 s each on 16 vCPUs (AMD EPYC).", "r²SCAN optical spectrum in VASP, 4 runs (100 to 103 atoms): 493 to 1,076 s each on 16 vCPUs (AMD EPYC)."]}